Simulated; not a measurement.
{"formula": "Cu2InAlSe2S2", "space_group": "P1", "property": "band gap", "method": {"name": "HSE06, without phonons or spin–orbit coupling, but for the values that name the coupling", "program": "dft", "known_error": "In our tests on 80 compounds of Cu or Ag, HSE06 missed the measured gap by 0.35 eV on average, and was usually too narrow."}, "structure": {"cell": {"a": 5.549, "b": 5.551, "c": 6.771, "alpha": 114.16, "beta": 113.85, "gamma": 89.99}, "sites": [["Cu", "1a", 0, 0, 0], ["Cu", "1a", 0.2832, 0.7797, 0.4997], ["In", "1a", 0.7431, 0.2795, 0.4994], ["Al", "1a", 0.5016, 0.5426, 0.9993], ["Se", "1a", 0.1521, 0.1461, 0.7635], ["Se", "1a", 0.8877, 0.4157, 0.2354], ["S", "1a", 0.3633, 0.8808, 0.2343], ["S", "1a", 0.6178, 0.6704, 0.7644]], "relaxed_in": "r²SCAN", "starting_structure": "a calculated one from the Open Quantum Materials Database"}, "values": {"band_gap_eV": 1.73, "gap_type": "direct", "valence_top_at": "Γ", "conduction_bottom_at": "Γ", "least_direct_gap_eV": 1.73, "band_gap_with_spin_orbit_eV": 1.72}, "ground_state": {"method": "r²SCAN", "program": "dft", "energy_above_hull_meV_per_atom": 42, "band_gap_eV": 0.92, "magnetic_order": "none"}, "notes_on_the_results": {"notes": ["The gap with spin–orbit coupling is HSE06's, less the 0.01 eV that the coupling takes from the gap in r²SCAN on this structure."]}, "run_times": {"this_property": ["HSE06 single point with band energies (8 atoms, 100 k-points, bands at 6 k-points): 29 s on 16 vCPUs (AMD EPYC).", "r²SCAN+SOC single point with band energies (8 atoms, 100 k-points, with a search for the band edges over many further k-points): 46 s on 16 vCPUs (AMD EPYC).", "Together these used 20 vCPU-minutes.", "Of these, the runs added for a study of the band edges with spin–orbit coupling (methods run: r²SCAN+SOC) used 12 vCPU-minutes.", "A calculation may also rest on runs that weren't added for it."]}}